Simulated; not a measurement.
{"formula": "HfZrPt", "space_group": "Fmmm", "property": "relaxed structure and formation energy", "method": {"name": "r²SCAN", "program": "dft", "known_error": "On alloys and other crystals with few anions or none in our tests, it missed measured formation enthalpies by 0.05 eV per atom and volumes by 1.5% on average. Its competing phases and elements may have used any of our builds. Put on one zero, their energies agreed within 0.13 meV per atom in nine of ten, but about one magnetic run in fifty ended in another state."}, "notes": ["A learned potential took the relaxation's first steps, and DFT finished it. No distortion of lower symmetry was looked for, except any that an order of spins or orbitals brings, so the crystal may be unstable against one.", "The values with spin–orbit coupling rest on a further run, with no atom moved and the spins started along c. All the others leave it out.", "The hull is built from a list of measured and predicted phases of these elements, in the same method. Most of those were relaxed by a learned potential and then loosely by DFT, which in a few left the potential's cell as it was.", "In our tests the cohesive energies of 22 transition metals missed by 0.4 eV per atom on average, and a compound carries its elements' errors in proportion.", "The states at the Fermi level are averaged over about 0.1 eV.", "The formation energy is relative to hcp Hf, ω-Zr (lower in r²SCAN than its usual form) and fcc Pt."], "caution": "Some of these results are doubtful; see the notes after them.", "values": {"formation_energy_eV_per_atom": -0.822, "energy_above_hull_meV_per_atom": 19, "cohesive_energy_eV_per_atom": 6.73, "band_gap_eV": 0.0, "states_at_fermi_level_per_eV_per_atom": 0.83, "unenhanced_sommerfeld_coefficient_mJ_per_K2_per_mol_of_atoms": 1.96, "density_g_per_cm3": 12.84, "volume_Å3_per_atom": 20.03, "magnetic_order": "ferrimagnetic", "kind_of_order_is_decided_in_this_method": false, "net_moment_μB_per_formula_unit": 0.13, "formation_energy_with_spin_orbit_eV_per_atom": -0.827, "band_gap_with_spin_orbit_eV": 0.0, "states_at_fermi_level_with_spin_orbit_per_eV_per_atom": 0.87, "dimensions_of_bonding": 3, "is_polar": false, "nearest_neighbours_Å": {"Pt–Pt": 2.73, "Hf–Pt": 2.79, "Zr–Pt": 2.91}, "neighbours": {"Hf": "4 Pt at 2.79 Å, 3 Hf (1 at 3.02 and 2 at 3.32 Å) and 8 Zr (2 at 3.37, 4 at 3.45 and 2 at 3.71 Å)", "Zr": "4 Pt at 2.91 Å, 3 Zr (1 at 2.95 and 2 at 3.13 Å) and 8 Hf (2 at 3.37, 4 at 3.45 and 2 at 3.71 Å)", "Pt": "2 Pt at 2.73 Å, 4 Hf at 2.79 Å and 4 Zr at 2.91 Å"}, "lowest_mixture_of_other_formulas": [{"formula": "Hf2Pt", "space_group": "Fd-3m", "share_of_atoms": 0.5, "formation_energy_eV_per_atom": -0.846, "structure_is_by_analogy": true}, {"formula": "Zr2Pt", "space_group": "I4/mcm", "share_of_atoms": 0.5, "formation_energy_eV_per_atom": -0.825, "structure_is_by_analogy": true}], "energy_above_that_mixture_meV_per_atom": 13}, "structure": {"cell": {"a": 5.454, "b": 8.975, "c": 9.822}, "sites": [["Hf", "8i", 0, 0, 0.1538], ["Zr", "8h", 0, 0.3354, 0], ["Pt", "8f", 0.25, 0.25, 0.25]], "relaxed_in": "r²SCAN", "before_relaxation": {"source": "a calculated one from the Alexandria database", "space_group": "Fmmm", "cell": {"a": 5.468, "b": 9.029, "c": 9.824}, "sites": [["Hf", "8i", 0, 0, 0.1542], ["Zr", "8h", 0, 0.3372, 0], ["Pt", "8f", 0.25, 0.25, 0.25]]}}, "notes_on_the_results": {"notes": ["The crystal lies 19 meV per atom above another structure of this formula, one built by analogy with a form of HfZrP, in space group Pnma. That structure has a formation energy of −0.842 eV per atom and 20.6 Å³ per atom, and is listed with 12 atoms in its primitive cell. On its own mesh of k-points, that structure's gap is zero in r²SCAN.", "The relaxed crystal is itself among the listed phases, one from Alexandria.", "The magnetic order is undecided, since the lowest states are too close to rank with confidence. DFT often gives a metal weak moments that the real one lacks, so this one's may not be real."]}, "run_times": {"relaxation_and_ground_state": ["The learned potential PET-MAD, first guess at the structure, which DFT may not use (6 atoms): 16 s on 4 vCPUs (AMD EPYC).", "r²SCAN single point, 9 runs: from 10 s (6 atoms, 256 k-points, light settings) to 54 s (6 atoms, 720 k-points, spin-polarised) on 4 vCPUs (AMD EPYC), summing to 3.4 min.", "r²SCAN single point (6 atoms, 256 k-points, spin-polarised, light settings): 29 s on 16 vCPUs (AMD EPYC).", "r²SCAN relaxation, 2 runs (6 atoms): 17 s (720 k-points, 7 steps) and 19 s (7×7×7 k-mesh, spin-polarised, 6 steps) on 16 vCPUs (AMD EPYC).", "r²SCAN single point with band energies (6 atoms, 720 k-points, bands at 313 k-points, spin-polarised): 36 s on 16 vCPUs (AMD EPYC).", "r²SCAN single point with density of states (6 atoms, 189 k-points, 1,512-point k-mesh for the density of states, spin-polarised): 18 s on 16 vCPUs (AMD EPYC).", "r²SCAN+SOC single point with density of states (6 atoms, 189 k-points, 1,512-point k-mesh for the density of states): 39 s on 16 vCPUs (AMD EPYC).", "Together these used 57 vCPU-minutes."]}}